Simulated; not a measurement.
{"formula": "EuBeH4", "space_group": "Pnma", "property": "magnetic ordering temperature, exchange couplings and magnons", "method": {"name": "r²SCAN+U (U = 5.4 eV on Eu) linear response, with a classical Monte Carlo", "program": "The DFT code and UppASD 6.0.2", "known_error": "It gave 0.5 to 2.9 times the measured one, and came within a quarter for none."}, "notes": ["The spins are turned slightly, with all the electrons free to relax, and the energy is mapped on E = −Σ J e·e over pairs of unit vectors, so a positive J favours parallel spins.", "The Curie–Weiss temperature is much rougher than an ordering temperature, and can have the wrong sign where couplings compete.", "A coupling's neighbours are the number of such pairs that an atom of its first site has, on average.", "With the same couplings, quantum spins S would have mean-field and Curie–Weiss temperatures (S + 1)/S times as large as these classical ones.", "The model leaves out the spins' dipolar energy, which matters where they order at a few kelvin.", "With a U the couplings and magnons may still be too strong. Classical spins order too low, which can hide that in the temperature.", "The remaining notes are on the crystal's structure and ground state.", "r²SCAN can make the volume of a compound of divalent Eu 5% too small.", "r²SCAN puts europium's filled 4f states too high, so the real gap may be much wider than r²SCAN's.", "r²SCAN can choose the wrong magnetic order, or give one to a crystal that really has none."], "structure": {"cell": {"a": 8.014, "b": 4.628, "c": 6.314}, "sites": [["Eu", "4c", 0.1873, 0.25, 0.1559], ["Be", "4c", 0.0545, 0.25, 0.6925], ["H", "4c", 0.1843, 0.25, 0.5364], ["H", "4c", 0.3821, 0.25, 0.8646], ["H", "8d", 0.0827, 0.0042, 0.8268]], "relaxed_in": "r²SCAN", "starting_structure": "a guess, made by putting other elements into another crystal's structure, and relaxing or resizing it with learned potentials"}, "values": {"curie_temperature_K": 15, "mean_field_temperature_K": 20, "curie_weiss_temperature_K": 20, "model_keeps_the_order": true, "magnon_bandwidth_meV": 2.7, "spin_wave_stiffness_meV_Å2": 3.9, "exchange_stiffness_pJ_per_m": 0.19, "mean_spins_with_what_they_induce_μB": {"Eu": 7.0}, "chief_couplings": [{"pair": "Eu–Eu", "distance_Å": 4.04, "neighbours": 4, "J_meV": 0.83}, {"pair": "Eu–Eu", "distance_Å": 4.18, "neighbours": 2, "J_meV": 0.34}, {"pair": "Eu–Eu", "distance_Å": 4.27, "neighbours": 2, "J_meV": 0.46}, {"pair": "Eu–Eu", "distance_Å": 4.63, "neighbours": 2, "J_meV": 0.38}, {"pair": "Eu–Eu", "distance_Å": 5.77, "neighbours": 2, "J_meV": 0.09}, {"pair": "Eu–Eu", "distance_Å": 6.24, "neighbours": 4, "J_meV": -0.16}]}, "ground_state": {"method": "r²SCAN", "program": "dft", "energy_above_hull_meV_per_atom": 0, "magnetic_order": "ferromagnetic"}, "notes_on_the_results": {"notes": ["Europium's couplings are weak, so they can be sensitive to the PAW data, to the U, and to the orbitals on which that acts, which here are orthogonalised pseudo-atomic ones.", "In this calculation it is an insulator.", "All of one atom's couplings add up to: Eu +5.28 meV. The model fades them out between 7 and 14 Å, and each sum is of the faded ones, though the chief couplings are given whole.", "In the model this order is stable against every small turn, so no spiral, canting or other order lies lower.", "The magnons are from linear spin-wave theory without anisotropy. Their stiffness is the geometric mean of three principal values that run from 2.5 to 5.0 meV Å².", "The response is on a k-mesh of 108 points, with a smearing of 0.05 eV."]}, "run_times": {"this_property": ["r²SCAN+U single point (24 atoms, 72 k-points, spin-polarised, light settings): 20 s on 4 vCPUs (Intel Xeon).", "r²SCAN+U single point with exchange couplings (24 atoms, 108 k-points, spin-polarised): 6.2 min on 4 vCPUs (Intel Xeon).", "UppASD, classical Heisenberg Monte Carlo temperature scan with the model's ground state and spin waves (4 spins and 412 couplings per cell, supercells of some thousands of spins): 2.0 min on 2 vCPUs (AMD EPYC).", "Together these used 30 vCPU-minutes."]}}